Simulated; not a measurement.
{"film": "amorphous In–Ga–Zn oxide (In:Ga:Zn = 1:1:2)", "defect": "a doubly ionised oxygen vacancy", "series": "Oxygen vacancies in whole cells of amorphous In–Ga–Zn oxides, from film to film", "method": "Plane-wave PAW DFT in our DFT code, at the one k-point (¼, ¼, ¼) and at the film's own fixed lattice. r²SCAN found the structures, with the middle of a smooth cutoff at 330 eV in the searches and then at 540 eV. HSE06, DD-PBE0 and HISS are single points at those structures, at 510 eV. DD-PBE0 has 1/ε∞ = 0.28 of exact exchange, by the film's calculated ε∞, and HISS is a double range-separated hybrid. An even number of electrons was relaxed without spin, and then tested for a lower magnetic state in r²SCAN, but not in the hybrids. \"HSE06, relaxed\" has each structure converged again in HSE06. The search alone was at the k-point (½, ½, ½). A site is named by the metals about its O in the perfect film. A vacancy's site is the O's place that is left over when all O are matched to those by the least movement. The vacancy was relaxed at every O, and again with each near O halfway into it. Further starts came from a learned potential, which relaxed nine hard shakes at every O, and annealed the 16 lowest sites for 16 ps at up to 900 K. The neutral vacancy was relaxed at every O and about the lowest ionised forms, with metals drawn together, but had no anneal of its own, which may raise the level. A neutral form counts only if it keeps its electrons, though one that gives them to the conduction band may lie lower. A minimum or a hop wasn't kept if its atoms that move over 0.5 Å (16 or more, for a neutral form) form a chain across the cell, and so join their own images. A glass can relax for good when it's disturbed. So at low or limiting minima the defect was undone and the film relaxed, and any gain of over 0.05 eV was added back there, and at each minimum that is nearer to that film than to the first. That test can miss a gain, so a low site may still owe some of its depth to one. It can also find a gain that a form hadn't taken, which puts that form too high. A vacancy's O was put back in its own place and in other holes, 24 of them for the lowest sites. A minimum's chain across the cell was counted from the first film. But once the search had ended, up to two refused minima of charge +2 were tested further, if they lay over 0.05 eV under the lowest and had no chain as counted from a film that had relaxed for good. Each was kept if it stayed that low after more tests for a gain, and also after allowing for its change against plain vacancies in a cell four times as large. A gain that those tests found was also added back at any kept minimum that is nearer to its film than to every earlier one. The table's energies are r²SCAN single points at 540 eV on the search's structures. An O's lowest minimum may also be one that the search for hops came upon, and the low sites were searched hardest. The cell's lowest were relaxed again at 540 eV. A linear fit of ours, of the hybrids' energies to interatomic distances, then picked any further minima of charge +2 that a hybrid might put under the lowest, and up to three of those were converged too. One was passed over if it lay in another relaxed film, or if its own or a neighbour's undoing showed a gain in r²SCAN, or by that fit one of over half its depth in a hybrid. No value is the fit's. A formation energy has the Fermi level at the same method's conduction edge, with the atoms at rest, counts O from ½O₂ and H from ½H₂, and has Kumagai and Oba's correction for a charge's images, as the mean over the cell's converged structures at that charge. The level is the Fermi level at which the lowest forms that were found at the two charges tie, wherever they lie in the cell. It's counted from that edge, so one in the gap is negative. Lengths, charges and harmonic wavenumbers are r²SCAN's. In, Ga and Zn count as bonded to O within 2.65, 2.35 and 2.5 Å, and to H within 2.45, 2.2 and 2.25. A bond to O is broken or made if it passes that by 0.15 Å on both sides.", "film's_making": "The film is modelled by 8 cubic, periodic and stoichiometric cells of 162 atoms, with no surface and no hydrogen of their own. A learned potential cooled each from a melt, at 30 K/ps from 1,900 to 700 K, at no pressure. Most compositions were cooled more slowly, but those like this one then tend to crystallise. r²SCAN relaxed the cells to zero pressure, though a cube keeps a shear stress of about 1 GPa, and aged them: it put a vacancy (neutral, and +2) or a proton at each O, or a hydride beside each metal atom, relaxed, undid that and relaxed again, and kept any form that was over 0.04 eV lower with no O–O or metal–metal bond. A wider search can still find lower ones. A sputtered or ALD film isn't made so, and its structure may differ.", "known_errors": "In six cells of different compositions, r²SCAN's search for the ionised vacancy went on with more starts at every O, about 65% more hops and a longer anneal at 1,000 K, which lowered the lowest site in two, by 0.05 and 0.15 eV (2 and 10% of the long-range barrier). None of those cells was of lowered density. A minimum that is nearer to several relaxed films than to the first takes the greatest of their gains, which may be too much. At the search's own sites every method takes r²SCAN's gain, which the lowest has in about a third of the cells. Some of a site's depth in a hybrid may be a gain of the film's that r²SCAN lacks. The remaining tests were of defects at single sites in such films. Forms in five compositions were relaxed again in cells eight times as large, in r²SCAN at the lower cutoff and with no new search. Some bare vacancies then gave their electrons to the band, and fell by 0.4 to 1.5 eV (30% of r²SCAN's gap or more), so the small cell can hold forms that a film wouldn't. They were all three neutral ones whose filled level lay within 0.3 eV of the conduction edge, three of 13 from there to 0.7, and seven of nine at +1 within 0.6, but none of 13 deeper forms. With electrons kept at the defect, 39 levels moved by 0.05 eV (root mean square; 4% of that gap), and 81 formation energies by 0.06, but 20 others, in which more than five atoms move over 0.5 Å, by 0.18 (15%). At the same structures, 16 r²SCAN levels differed in VASP by 0.04 eV, and 40 formation energies by 0.07 (root mean squares; 3 and 5% of the gap). From each method's conduction edge, 29 levels lay on average 0.57 eV higher in r²SCAN than in the RPA with G₀W₀'s edge, and 0.40 higher in HSE06 (19 and 14% of G₀W₀'s gap). DD-PBE0's and HISS's differed from the RPA's by 2 and 5% of it (root mean squares), though their gaps are 17% wider.", "lab_check": "We found no measured thermodynamic level or formation energy of this defect in an amorphous film, so those and their trends with composition are unchecked. In crystalline ZnO, each method makes the vacancy deep, with no stable +1 charge, as is observed. Its filled level's depth there was 32% (1.0 eV) less than its absorption peak's energy in HSE06, which misses our bar of 0.8 eV, and 9 to 11% less in DD-PBE0 and HISS. With no bar set, 53 neutral vacancies' filled levels in amorphous InGaZnO₄ were compared with the mean optical depths of states in two sorts of transistor, which were put down to vacancies only by comparison with DFT. On average HSE06's were 17 and 31% too shallow, DD-PBE0's 36 and 13% too deep, and HISS's within 15%. HSE06's gap of amorphous InGaZnO₄ is 21% under measured ones, and DD-PBE0's and HISS's are 8 to 9% over.", "cell": {"name": "cell 6", "atoms": "In18 Ga18 Zn36 O90", "side_Å": 12.8, "film's_density_g/cm³": 5.67, "defects_per_cm³": "5e+20"}, "table_in_r²SCAN": {"columns": "the O that was taken out and its metals; after a plain relaxation, the O whose place is vacant, the furthest move of an atom in Å and the energy; and the energy of the lowest minimum that was found with the first O's place vacant. Energies are in eV, over the table's lowest.", "rows": ["72 InGaZn2 72 1.2 0.54 0.54", "73 Ga2Zn 73 1.2 1.66 1.16", "74 In2Zn2 74 0.4 1.85 1.62", "75 In2Zn2 75 0.7 1.80 1.80", "76 InZn3 76 1.0 0.17 0.14", "77 InZn2 77 0.9 0.72 0.71", "78 InGaZn2 78 1.1 2.37 1.66", "79 In2GaZn2 79 0.9 1.32 1.25", "80 InGaZn2 80 1.1 1.77 1.73", "81 Ga2Zn 81 1.2 1.37 1.32", "82 Zn4 82 1.3 1.48 1.44", "83 GaZn3 83 0.9 2.40 1.85", "84 Zn4 84 0.9 1.49 1.49", "85 InGaZn 129 2.7 1.04 none", "86 InGaZn2 116 2.1 1.22 1.74", "87 In2Zn 87 0.9 2.09 2.09", "88 GaZn2 129 1.7 1.20 0.58", "89 InGaZn2 89 0.8 0.29 0.10", "90 InGaZn 90 1.0 0.92 0.92", "91 InZn3 91 1.0 1.39 1.39", "92 InGaZn 92 0.6 1.00 0.49", "93 In2Ga2 93 0.8 2.63 2.63", "94 In2Zn2 94 1.3 0.90 0.34", "95 GaZn2 95 1.1 1.47 1.47", "96 InZn3 96 1.0 2.01 2.01", "97 InZn3 97 0.5 1.08 1.07", "98 GaZn2 98 1.3 0.68 0.64", "99 In2GaZn 97 2.6 1.08 3.43", "100 InGaZn2 100 0.6 1.40 0.58", "101 InGaZn 101 1.0 2.15 1.44", "102 InGaZn2 102 0.5 1.65 1.65", "103 Zn4 103 1.0 1.00 0.64", "104 GaZn2 149 1.7 0.53 0.61", "105 InZn3 105 0.5 1.67 1.67", "106 In2Zn2 106 0.9 0.54 0.40", "107 InGaZn2 143 1.6 1.42 1.48", "108 Ga2Zn 108 0.6 1.40 1.04", "109 In2GaZn 109 1.1 0.69 0.25", "110 Ga2Zn2 110 1.2 3.55 3.55", "111 InGaZn 111 1.4 1.01 0.98", "112 Ga2Zn2 112 1.5 2.87 2.87", "113 In2Zn2 113 0.4 1.13 0.95", "114 In2Zn2 114 0.8 1.43 1.42", "115 GaZn2 115 0.7 2.38 2.38", "116 InZn3 116 1.3 0.85 0.55", "117 In2Ga 117 0.7 2.27 2.16", "118 In4 118 1.4 0.43 0.43", "119 In2Zn2 119 1.0 0.42 0.00", "120 GaZn3 120 1.1 1.10 1.05", "121 In2GaZn 121 0.8 1.43 1.43", "122 In2Zn2 122 0.6 1.80 1.54", "123 InGaZn2 123 0.5 2.25 1.66", "124 Ga2Zn2 124 0.9 0.93 0.84", "125 InGaZn 125 0.9 1.86 1.85", "126 In2Ga 126 0.6 2.48 2.48", "127 InGa2 127 1.1 2.06 2.06", "128 InZn3 128 1.0 1.53 1.50", "129 In2Zn2 129 0.7 1.04 1.04", "130 In2Zn2 130 0.7 1.81 1.19", "131 Ga2Zn 131 1.2 2.07 2.07", "132 InGa2 132 1.1 0.90 0.85", "133 InZn3 133 0.6 1.80 1.80", "134 InGaZn2 134 1.1 1.05 0.40", "135 Ga2Zn 135 1.0 2.00 2.00", "136 In2Zn2 136 1.4 1.98 1.98", "137 GaZn2 137 1.3 1.35 1.30", "138 InGaZn2 138 1.0 1.01 0.96", "139 In2Ga 139 0.5 1.25 0.78", "140 InGaZn 140 0.6 1.30 1.30", "141 In2Zn2 141 0.7 1.45 1.45", "142 InZn3 142 0.6 2.32 1.34", "143 In2Ga 143 1.1 1.28 1.27", "144 Ga2Zn 90 1.6 1.24 1.39", "145 In2GaZn 145 1.2 0.95 0.95", "146 In2Zn2 146 1.0 1.75 1.62", "147 Ga2Zn 147 1.1 1.05 0.59", "148 In2GaZn 148 1.3 2.10 1.90", "149 Ga2Zn 149 1.0 0.53 0.25", "150 InGaZn 150 1.1 2.25 2.25", "151 InGaZn2 109 2.2 0.47 0.33", "152 In3Zn 152 0.4 2.09 1.52", "153 InGa2 153 1.3 0.59 0.36", "154 In2Zn2 154 0.6 1.61 1.56", "155 InZn2 155 0.5 1.73 0.80", "156 Ga2Zn 156 1.1 1.25 0.70", "157 In2Ga 157 1.0 2.74 2.51", "158 In2Zn2 158 0.9 0.88 0.74", "159 InGaZn2 159 1.1 1.76 1.63", "160 Ga2Zn 160 0.6 3.01 1.56", "161 In2GaZn 161 0.7 1.74 1.45"], "after_a_plain_relaxation": {"mean_eV": 1.47, "standard_deviation_eV": 0.66, "mean_by_metals_eV": {"InGa2": "1.18 at 3 sites", "GaZn2": "1.27 at 6 sites", "InGaZn2": "1.32 at 13 sites", "Zn4": "1.33 at 3 sites", "In2GaZn": "1.33 at 6 sites", "In2Zn2": "1.36 at 15 sites", "InZn3": "1.42 at 9 sites", "InGaZn": "1.44 at 8 sites", "Ga2Zn": "1.56 at 10 sites", "In2Ga": "2.00 at 5 sites", "Ga2Zn2": "2.45 at 3 sites"}}}, "cell's_gap_eV": {"r²SCAN": 1.37, "HSE06": 2.51, "DD-PBE0": 3.5, "HISS": 3.43, "HSE06, relaxed": 2.55}, "lowest_at_charge_+2": [{"site": "O 119 (In2Zn2)", "its_metals_in_the_perfect_film_(and_how_many_O_each_has)": "Zn at 2.01 Å (4 O), In at 2.12 Å (5 O), In at 2.12 Å (6 O), Zn at 2.12 Å (5 O)", "film's_change": {"furthest_move": "Ga by 1.29 Å", "move_over_0.5_Å": "1 Ga, 5 Zn, 2 In and 6 O", "bonds_broken": "1 In–O, 1 Ga–O and 8 Zn–O", "bonds_made": "4 In–O, 2 Ga–O and 7 Zn–O"}, "atoms_within_3.5_Å_xyz": "O -1.78 0.66 0.89; Zn -1.60 -1.21 0.96; In 1.25 0.76 -2.05; O 2.06 -0.69 1.56; O 0.33 -1.31 -2.48; In -2.07 1.64 -1.02; O -0.62 -2.78 0.09; O -0.71 1.14 -2.62; O 1.84 2.38 -0.75; Zn 2.95 0.94 0.50; In 1.22 -2.62 1.38; Zn -1.33 1.72 2.43; O -0.76 -1.78 2.68; O -0.85 3.22 -0.16; Zn 0.89 3.16 0.77; Zn 1.42 0.43 3.05; Zn -1.56 -0.81 -2.90; O 3.12 0.11 -1.36; Zn 0.46 -3.05 -1.53", "formation_energy_eV": {"r²SCAN": 2.36, "HSE06": 2.72, "DD-PBE0": 3.62, "HISS": 3.77, "HSE06, relaxed": 2.76}}, {"site": "O 119 (In2Zn2)", "its_metals_in_the_perfect_film_(and_how_many_O_each_has)": "Zn at 2.01 Å (4 O), In at 2.12 Å (5 O), In at 2.12 Å (6 O), Zn at 2.12 Å (5 O)", "film's_change": {"furthest_move": "Zn by 1.32 Å", "move_over_0.5_Å": "5 Zn, 1 Ga, 2 In and 4 O", "bonds_broken": "1 In–O, 1 Ga–O and 7 Zn–O", "bonds_made": "4 In–O, 2 Ga–O and 6 Zn–O"}, "atoms_within_3.5_Å_xyz": "O -1.83 0.65 0.91; Zn -1.62 -1.22 0.95; In 1.24 0.76 -2.06; O 2.06 -0.67 1.55; In -2.08 1.62 -1.01; O 0.33 -1.32 -2.49; O -0.62 -2.78 0.08; O -0.71 1.12 -2.62; O 1.85 2.38 -0.75; Zn 2.95 0.95 0.49; In 1.21 -2.61 1.36; Zn -1.34 1.79 2.39; O -0.86 3.16 -0.15; O -0.76 -1.80 2.66; Zn 0.88 3.17 0.77; Zn 1.42 0.45 3.04; Zn -1.56 -0.83 -2.91; O 3.12 0.11 -1.37; Zn 0.47 -3.06 -1.54", "formation_energy_eV": {"r²SCAN": 2.44, "HSE06": 2.79, "DD-PBE0": 3.69, "HISS": 3.88, "HSE06, relaxed": 2.83}}, {"site": "O 76 (InZn3)", "its_metals_in_the_perfect_film_(and_how_many_O_each_has)": "Zn at 1.95 Å (4 O), Zn at 1.99 Å (5 O), Zn at 2.06 Å (5 O), In at 2.16 Å (6 O)", "film's_change": {"furthest_move": "O by 1.20 Å", "move_over_0.5_Å": "6 O and 4 Zn", "bonds_broken": "5 Zn–O", "bonds_made": "3 Zn–O"}, "atoms_within_3.5_Å_xyz": "Zn -0.52 -1.17 -1.60; Zn 1.30 -1.22 1.09; O 1.11 -1.61 -0.78; Zn 0.27 1.97 -1.15; O 0.30 0.14 2.28; In -1.36 1.13 1.55; O -0.67 0.68 -2.30; O 0.29 2.37 0.74; O -1.84 -2.28 -0.27; O -2.81 1.02 -0.11; O 2.86 0.06 1.34; In 1.90 1.80 2.00; Zn -3.19 -0.93 0.30; O -2.58 -0.58 2.14; O -0.17 -2.65 2.26", "formation_energy_eV": {"r²SCAN": 2.5, "HSE06": 2.63, "DD-PBE0": 3.48, "HISS": 3.4, "HSE06, relaxed": 2.66}}, {"site": "O 76 (InZn3)", "its_metals_in_the_perfect_film_(and_how_many_O_each_has)": "Zn at 1.95 Å (4 O), Zn at 1.99 Å (5 O), Zn at 2.06 Å (5 O), In at 2.16 Å (6 O)", "film's_change": {"furthest_move": "O by 0.97 Å", "move_over_0.5_Å": "4 O and 4 Zn", "bonds_broken": "5 Zn–O", "bonds_made": "2 Zn–O"}, "atoms_within_3.5_Å_xyz": "Zn -0.54 -1.15 -1.58; Zn 1.29 -1.19 1.10; O 1.09 -1.60 -0.77; O 0.30 0.14 2.29; Zn 0.29 2.01 -1.14; In -1.36 1.15 1.59; O -0.67 0.71 -2.27; O 0.29 2.38 0.76; O -1.86 -2.28 -0.26; O -2.80 1.05 -0.09; O 2.87 0.09 1.34; In 1.91 1.82 2.01; Zn -3.19 -0.91 0.32; O -2.58 -0.55 2.16; O -0.21 -2.65 2.26", "formation_energy_eV": {"r²SCAN": 2.55, "HSE06": 2.67, "DD-PBE0": 3.5, "HISS": 3.37, "HSE06, relaxed": 2.7}}], "lowest_at_charge_0,_from_210_starts": [{"site": "O 116 (InZn3)", "trapped_electrons": {"of_the_highest_filled_level": "In with 4 O has 20% (and gains 0.78 e), Zn with 3 O has 16% (and gains 0.35 e)", "closest_of_those_metals": "In–Zn at 2.56 Å, against 3.25 in the perfect film"}, "film's_change": {"furthest_move": "Zn by 0.63 Å", "move_over_0.5_Å": "1 Zn", "bonds_broken": "2 Zn–O", "bonds_made": "2 Zn–O"}, "atoms_within_3.5_Å_xyz": "In -1.09 -1.09 -0.50; Zn 0.94 -1.06 1.04; Zn 0.79 1.75 -1.22; Zn -1.08 1.24 1.80; O -0.20 2.45 0.46; O -2.09 0.55 -1.40; O 0.07 0.06 2.77; O 2.43 0.15 1.32; O -0.27 -2.20 -2.14; O 0.65 0.66 -2.95; O -3.12 -1.24 0.80; O 1.31 -2.82 1.59", "formation_energy_eV": {"r²SCAN": 2.9, "HSE06": 2.65, "DD-PBE0": 2.71, "HISS": 3.01, "HSE06, relaxed": 2.65}}, {"site": "O 116 (InZn3)", "trapped_electrons": {"of_the_highest_filled_level": "In with 3 O has 20% (and gains 0.80 e), Zn with 3 O has 15% (and gains 0.34 e)", "closest_of_those_metals": "In–Zn at 2.55 Å, against 3.25 in the perfect film"}, "film's_change": {"furthest_move": "Zn by 0.61 Å", "move_over_0.5_Å": "1 Zn and 1 In", "bonds_broken": "1 Zn–O", "bonds_made": "1 Zn–O"}, "atoms_within_3.5_Å_xyz": "In -1.06 -1.04 -0.49; Zn 0.97 -1.07 1.06; Zn 0.80 1.75 -1.22; Zn -1.07 1.23 1.79; O -0.19 2.45 0.46; O -2.10 0.55 -1.40; O 0.07 0.07 2.78; O 2.45 0.15 1.34; O -0.30 -2.17 -2.11; O 0.67 0.65 -2.95; O -3.11 -1.24 0.77; O 1.30 -2.84 1.58", "formation_energy_eV": {"r²SCAN": 2.95, "HSE06": 2.73, "DD-PBE0": 2.79, "HISS": 3.12, "HSE06, relaxed": 2.73}}], "level_(+2/0)_from_the_conduction_edge_eV": {"r²SCAN": 0.27, "HSE06": 0.01, "DD-PBE0": -0.39, "HISS": -0.18, "HSE06, relaxed": -0.01}, "methods_agree_on_its_sign": false, "notes": ["The defect was undone at 38 minima of charge +2, and the film gained under 0.05 eV at each."], "run_times": ["rough r²SCAN relaxations of a search, in our DFT code, 113 runs (161 atoms): 112 to 1,322 s each on 4 vCPUs (AMD EPYC, Intel Xeon).", "relaxations with a learned potential, and not DFT, 2 runs (161 atoms): 64 to 73 s each on one shared H100.", "anneals by molecular dynamics, and relaxations with a learned potential, and not DFT, 2 runs (161 atoms): 321 to 340 s each on one shared H100.", "r²SCAN single points at the search's sites, with the search for lower states, in our DFT code, 7 runs (161 atoms): 20 to 80 s each on one H200.", "r²SCAN relaxation and single point, in our DFT code, 2 runs (161 atoms): 171 to 178 s each on 8 vCPUs (AMD EPYC).", "single points in HSE06, DD-PBE0, HISS, with the search for lower states, in our DFT code, 3 runs (161 atoms): 39 to 40 s each on one H100.", "HSE06 relaxation and single point, in our DFT code (161 atoms): 21 s on one H100.", "HSE06 relaxation and single point, in our DFT code (161 atoms): 362 s on 16 vCPUs (AMD EPYC).", "r²SCAN relaxation and single point, in our DFT code, 10 runs (161 to 162 atoms): 12 to 18 s each on one H200.", "single points in HSE06, DD-PBE0, HISS, with the search for lower states, in our DFT code, 15 runs (161 to 162 atoms): 36 to 49 s each on one H200.", "HSE06 relaxation and single point, in our DFT code, 10 runs (161 to 162 atoms): 19 to 25 s each on one H200.", "rough r²SCAN relaxations of a search, in our DFT code (162 atoms): 96 s on 8 vCPUs (Intel Xeon).", "single points in r²SCAN, HSE06, DD-PBE0, HISS, with the search for lower states, in our DFT code (162 atoms): 113 s on one H200.", "single points in HSE06, with the search for lower states, in our DFT code (162 atoms): 34 s on one H200.", "the whole cell's rough r²SCAN force constants, by finite differences, in our DFT code, 12 runs (161 atoms): 100 to 138 s each on one H200.", "r²SCAN saddle search and single point, in our DFT code, 5 runs (161 atoms): 12 to 18 s each on one H200.", "HSE06 saddle search and single point, in our DFT code, 6 runs (161 atoms): 24 to 31 s each on one H200.", "r²SCAN saddle search and single point, in our DFT code (161 atoms): 14 s on one H100.", "the molecule O₂ in each method, in our DFT code (2 atoms): 54 s on one H200."]}